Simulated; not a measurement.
{"formula": "Na2MnU2(C2O4)6·4H2O", "space_group": "P-1", "property": "magnetic ground state among collinear orders", "method": {"name": "r²SCAN+U (U = 1.7 eV on Mn and 1 eV on uranium)", "program": "dft", "known_error": "On oxides and halides with a U in our tests, it told rightly whether a magnet has a net moment or is an antiferromagnet in 158 of 184, missed measured ordered moments by 0.3 μB on average, and gave an order to 10 of 11 that really have none."}, "notes": ["The moments are spins alone, and a site's is that within a sphere whose radius is about 0.4 of its atom's shortest bond.", "The values with spin–orbit coupling rest on a further run, with no atom moved and the spins started along c. All the others leave it out. A small change in an actinide's spin doesn't show that the coupling matters little.", "The moments on uranium are the spins alone, without the orbital moment, which opposes the spin and is usually as large or larger. The real moments on uranium, and their order, may be quite different, or they may vanish.", "In our tests on oxides, the gap in r²SCAN with a U missed measured ones by 0.5 eV on average, and was about as often too wide as too narrow."], "caution": "Some of these results are doubtful; see the notes after them.", "structure": {"cell": {"a": 6.466, "b": 7.861, "c": 12.796, "alpha": 75.73, "beta": 85.05, "gamma": 68.97}, "sites": [["Na", "2i", 0.2492, 0.8357, 0.2874], ["Mn", "1a", 0, 0, 0], ["U", "2i", 0.265, 0.3375, 0.3033], ["H", "2i", 0.1701, 0.2038, 0.8168], ["H", "2i", 0.2517, -0.0062, 0.8066], ["H", "2i", 0.3357, 0.0509, 0.1007], ["H", "2i", 0.4328, 0.8481, 0.0772], ["C", "2i", 0.0267, 0.5901, 0.4787], ["C", "2i", 0.1895, 0.7516, 0.7256], ["C", "2i", 0.202, 0.5845, 0.057], ["C", "2i", 0.2814, 0.5457, 0.72], ["C", "2i", 0.3081, 0.3822, 0.0418], ["C", "2i", 0.4729, 0.9317, 0.4744], ["O", "2i", 0.0167, 0.171, 0.2723], ["O", "2i", 0.0412, 0.2873, 0.4682], ["O", "2i", 0.1368, 0.5987, 0.3928], ["O", "2i", 0.1395, 0.7175, 0.9773], ["O", "2i", 0.1432, 0.466, 0.7253], ["O", "2i", 0.1947, 0.0761, 0.8567], ["O", "2i", 0.1871, 0.5971, 0.1544], ["O", "2i", 0.299, 0.9405, 0.0999], ["O", "2i", 0.3329, 0.2582, 0.131], ["O", "2i", 0.3299, 0.827, 0.7283], ["O", "2i", 0.36, 0.3528, 0.9517], ["O", "2i", 0.3855, -0.001, 0.3819], ["O", "2i", 0.4822, 0.2329, 0.4728], ["O", "2i", 0.4872, 0.4745, 0.7109]], "relaxed_in": "r²SCAN+U (U = 1.7 eV on Mn and 1 eV on uranium)", "starting_structure": "a measured one from the Crystallography Open Database"}, "values": {"magnetic_order": "ferromagnetic", "kind_of_order_is_decided_in_this_method": false, "net_moment_μB_per_formula_unit": 9.0, "magnetisation_T": 0.18, "site_moments_μB": {"Mn": 4.29, "U": 1.74}, "with_spin_orbit": {"sizes_of_spin_moments_μB": {"Mn": 4.29, "U": 1.65}, "net_spin_moment_μB_per_formula_unit": 8.81}, "without_it_on_the_same_k_points": {"sizes_of_spin_moments_μB": {"Mn": 4.29, "U": 1.74}, "net_spin_moment_μB_per_formula_unit": 9.0}, "list_of_orders": [{"order": "spins opposed in none of the Mn–U pairs at 5.47 Å, all at 5.88 Å, none at 6.13 Å, all of the U–U pairs at 6.38 Å and none at 7.46 Å", "energy_meV_per_magnetic_atom": -0.3}, {"order": "spins opposed in none of the Mn–U pairs at 5.47 Å, none at 5.88 Å, all at 6.13 Å, half of the U–U pairs at 6.38 Å and all at 7.46 Å", "energy_meV_per_magnetic_atom": -0.3}, {"order": "spins opposed in none of the Mn–U pairs at 5.47 Å, none at 5.88 Å, none at 6.13 Å, all of the U–U pairs at 6.38 Å and all at 7.46 Å", "energy_meV_per_magnetic_atom": -0.3}, {"order": "spins opposed in all of the Mn–U pairs at 5.47 Å, none at 5.88 Å, all at 6.13 Å, all of the U–U pairs at 6.38 Å and none at 7.46 Å", "energy_meV_per_magnetic_atom": 0.0}, {"order": "parallel spins", "energy_meV_per_magnetic_atom": 0}, {"order": "Mn opposed to U (spins opposed in all of the Mn–U pairs at 5.47 Å, all at 5.88 Å, all at 6.13 Å, none of the U–U pairs at 6.38 Å and none at 7.46 Å)", "energy_meV_per_magnetic_atom": 0.3}]}, "ground_state": {"method": "r²SCAN+U", "program": "dft", "energy_above_hull_meV_per_atom": 46}, "notes_on_the_results": {"notes": ["By their coarse meshes of k-points, the list's energies can be several meV off.", "The lowest orders that were compared lie within 1 meV per magnetic atom of each other, so in this method the crystal would order only below about 10 K, if at all, unless other pairs of spins couple more strongly.", "The magnetic order is undecided, since the lowest states are too close to rank with confidence. One of them has opposed spins and no net moment, and the values are for another.", "No state is clearly lower than this one, of those found from 17 collinear starts. The list's distances and energies, per Mn or U atom, are from rougher runs with fewer k-points, on the structure relaxed from parallel spins. With the full k-points, and relaxed only where that promised a gain, the best other state lies 0.2 meV per Mn or U atom lower. That is so slight that parallel spins are shown by convention. In the rougher runs, an opposed order at +0.1 meV per Mn or U atom has a gap in r²SCAN+U that is 0.07 eV wider than parallel spins'. The list leaves out further states, from −0.2 up.", "The electrons with a U may settle in several states, and this is the lowest that a search found in this cell."]}}